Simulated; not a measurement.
{"formula": "PuBrF2", "space_group": "Cmcm", "property": "effective masses", "method": {"name": "r²SCAN without spin–orbit coupling or phonons, as the bare bands' conductivity masses, averaged over each edge's carriers at 300 K", "program": "The DFT code and BoltzTraP2 26.3.1"}, "notes": ["A carrier's mass is the harmonic mean over directions.", "The distance to the next band is the least at one k-point, among the states within 0.1 eV of the edge.", "The masses are averaged over magnetic domains.", "A density-of-states mass is that of one band with both spins which would hold as many carriers.", "The moments are held in their order, which a real crystal may have lost at 300 K. Another order, even of nearly the same energy, can halve or double a heavy mass.", "Values are capped at 50 mₑ. A heavier mass is only rough, and the interpolation's noise can make it far too light.", "In reality an actinide's 5f bands are much changed by spin–orbit coupling and by correlation, which are left out, so the figures for any edge that is made of them are only a rough guide.", "Coordinates of k are in the reciprocal axes of the conventional cell.", "The remaining notes are on the crystal's structure and ground state.", "A partly filled 5f shell has several states in r²SCAN, and a calculation can end in one that is up to 0.1 eV per atom above the lowest, with another gap and another ranking of the magnetic orders.", "r²SCAN puts the filled 5f levels of plutonium too high and the empty ones too low, so the real gap may be much wider than r²SCAN's, as it was by 1.5 to 2 eV in our tests of three dioxides.", "r²SCAN can choose the wrong magnetic order, or give one to a crystal that really has none."], "caution": "Some of these results are doubtful; see the notes after them.", "structure": {"cell": {"a": 3.963, "b": 10.802, "c": 7.172}, "sites": [["Pu", "4c", 0, 0.2306, 0.25], ["Br", "4c", 0, 0.9529, 0.25], ["F", "8f", 0, 0.3106, 0.5699]], "relaxed_in": "r²SCAN", "starting_structure": "a calculated one from the Alexandria database"}, "values": {"electron_mass_mₑ": 17, "electron_masses_by_direction_mₑ": {"along b": 9.2, "along a": 21, "along c": "over 50"}, "electron_density_of_states_mass_mₑ": 13, "effective_density_of_conduction_states_at_300_K_per_cm3": 1.2e+21, "conduction_bottom_at": "Γ", "distance_to_the_next_conduction_band_of_its_spin_eV": 0.0, "distance_to_the_conduction_bottom_of_the_other_spin_eV": 1.65, "hole_mass_mₑ": 30, "hole_masses_by_direction_mₑ": {"along c": 21, "along b": 30, "along a": "over 50"}, "hole_density_of_states_mass_mₑ": 15, "effective_density_of_valence_states_at_300_K_per_cm3": 1.5e+21, "valence_top_at": "zone-boundary point k = (0.5, 0.5, 0)", "distance_to_the_next_valence_band_of_its_spin_eV": 0.0, "distance_to_the_valence_top_of_the_other_spin_eV": 1.68}, "ground_state": {"method": "r²SCAN", "program": "dft", "energy_above_hull_meV_per_atom": 17, "magnetic_order": "ferromagnetic", "kind_of_order_is_decided_in_this_method": false}, "notes_on_the_results": {"notes": ["Holes, whose edge lies at the zone-boundary point k = (0.5, 0.5, 0): 20.8 mₑ along c, 30.2 along b and 56 along a, with a harmonic mean of 30.3. Their density-of-states mass, that of one band with both spins which would hold as many carriers as all their valleys do, is 15.5 mₑ. At the edge's own wavevector, the next band of its spin lies 0.12 eV lower. Among the states within 0.1 eV of the edge, that vertical distance falls to zero. The other spin's edge lies about 1.68 eV lower.", "HSE06 puts the valence top at zone-boundary point k = (0, 1, 0.5), so the holes' masses may differ from these.", "The gap of these bands, 0.66 eV, is well under HSE06's, 3.35, so their edges may be other states than the real ones, or have other shapes.", "The remaining notes are on the crystal's structure and ground state.", "The ground state's moments on plutonium are the spins alone, without the orbital moments that spin–orbit coupling brings. The real moments on plutonium, and their order, may be quite different, or they may vanish.", "The magnetic order is undecided, since an order that lay near or below parallel spins in rougher runs has no final run on this structure.", "A distortion to a lower symmetry shifts atoms by up to 0.08 Å, which is averaged out in the structure that is given."], "on_the_method": {"known_error": "We have no test on magnets or on bands as narrow as its electrons' and holes', whose masses depend strongly on the functional, and whose real carriers often hop as small polarons."}}, "run_times": {"this_property": ["r²SCAN single point with band energies, 5 runs (8 atoms, 264 k-points, spin-polarised): from 15 s (bands at 1 k-point) to 73 s (bands at 320 k-points) on 16 vCPUs, summing to 2.4 min.", "BoltzTraP2, band interpolation and Boltzmann transport (8 atoms, 8 bands, 369 irreducible k-points): 7 s on 4 vCPUs (AMD EPYC).", "Together these used 39 vCPU-minutes."]}}